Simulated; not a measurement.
{"title": "A matched pair for the selective deposition of B-doped Si or SiGe: BCl₃, with no inhibitor, on H-terminated SiGe and on SiO₂", "precursor": "BCl₃ [boron trichloride]", "series": ["Selective deposition: BCl₃ [boron trichloride], with no inhibitor, on two surfaces. The first is each member in turn, and the second is amorphous SiO₂ with 4.1 OH per nm²", "Selective deposition: each precursor, with no inhibitor, on two surfaces. The first is Si₀.₅Ge₀.₅(100)-(2×1), with one H on each dimer atom, and the second is amorphous SiO₂ with 4.1 OH per nm²"], "method": "Plane-wave PAW DFT, on periodic slabs. Learned potentials quenched any glass and proposed the poses and paths, and r²SCAN+rVV10 refined the lowest, so it gives the structures, bond lengths and charges. The other functionals' energies are single points on those structures, with hybrids only where the slab has a gap. A lower pose or path may exist, and only a few sorts of first reaction were searched.", "known_errors": "Such calculations failed our test of whether they predict a measured selectivity. A kinetic rule, which we fixed beforehand, turned their energies into a call of growth on one surface, on the other, or with no selectivity. It was right for 22 of 50 published cases (44%), where always saying “no selectivity” is right for 25. Of the 25 selective cases it got 6 and had 3 backwards, and it called 9 of the other 25 selective. Where all the functionals agreed it was right for 19 of 38. On 24 further cases it got 11, as does that same guess. This tests the slabs, the energies and that rule together, and says nothing of any one energy's accuracy. The simpler comparisons of rates that are given here weren't tested themselves, and neither they nor the methods' agreement should be read as a forecast of whether or where a film grows. Each surface is one small, ideal patch, which is taken to stay as it is. A rate is that of the most reactive site that was found, however scarce, so a face with few such sites can seem as reactive as one with many. Steps, grain boundaries, dirt, later reactions, the precursor's decomposition in the gas and the growth of nuclei are left out, so a ratio of first steps' rates isn't a film's selectivity. This method's transition states missed our check against measurements: r²SCAN+rVV10 put 18 of 19, mostly of small molecules on silicon and metals, lower against the gas than experiments do, and was off by 0.38 eV on average (76% of their mean size, or 3.7 decades in a rate at 250 °C), and rev-vdW-DF2 by 0.30 eV (59%). A second check judged r²SCAN+rVV10's mean errors by pass marks that we fixed beforehand. Its measurements are mostly of small molecules, and its desorptions mostly of weakly bound ones, near 200 K. The 55 free-energy barriers to desorption from metals were 22% off, mostly too high, which passes, but is no better than guessing one value for all (rev-vdW-DF2 was 30% off, mostly too low, and misses). Without Au and Ag r²SCAN+rVV10's error is 32%, which would miss. The 31 on bare oxides and graphite were 18% off, which passes (rev-vdW-DF2 was 29% off, and misses). The 20 prefactors of desorption were 1.5 decades off, mostly too high, which only just passes, but is no better than guessing one value for all. The 16 free-energy barriers to a first reaction on metals were 26% off, mostly too low, which misses (rev-vdW-DF2 was 26% off, mostly too low, and misses). The 14 free-energy barriers to a layer's decomposition on metals were 51% off, mostly too high, which misses, and is no better than guessing one value for all (rev-vdW-DF2 was 50% off, and misses). The worst was four times too high, in a perfect layer that left its fragments no free site, and 3 more layers gave no value. The 10 chances that a precursor reacts at a collision were 4.2 decades off, too high in 8, which misses, and is no better than guessing one value for all (rev-vdW-DF2 was 4.0 decades off, too high in 8, and misses). About half of those references are our estimates from the dose that saturates a face, whereas the calculation is for its best site. The 12 chances that H₂ or CH₄ reacts at a collision with a metal were 1.6 decades off, too high in 12, which passes (rev-vdW-DF2 was 1.0 decades off, too high in 10, and passes). The 43 full layers' densities were 27% off, which misses. On metals the outcome was right for 42 of 43 molecules that react on heating, and 18 of 27 that leave whole, which misses. Another 5 of its slowest cases hadn't ended. No rate was checked for a precursor of Mo, Ru or Hf, on a native oxide, or for any precursor on a layer. Our H-terminated SiGe(100) is taken to keep all its H, but a dimer's loss of H₂ costs only 1.7 eV on average in r²SCAN+rVV10. So a hot face has some bare dimers, whose reactions are left out, and can outweigh those that are given. The SiO₂ slab isn't in its lowest form. The values here count from the slab as it was prepared, unless they say otherwise.", "definitions": "Energies are electronic ones, in eV, with no zero-point term. A binding energy, a top and a reaction energy count from the surface and the molecule apart, and are negative where they lie lower. A reaction's top is its highest saddle, or what stands in for one, and its products may lie higher still. Its barrier is that top above the whole molecule's bound state, as it's given. No barrier was searched between that state and the gas or a path's start, so the desorption barrier is taken as the binding's size. A reaction's values are those of the site where its path was followed, and its product may lie lower at another. A table of the fastest reaction's rates takes each method's own fastest at each temperature. A star marks what is bound to the surface, and ·H a molecule or ligand that has taken up a hydrogen.", "rates": {"about": "Rates are by transition-state theory, from each named method's energies on r²SCAN+rVV10's structures, with a value for each temperature. The spread is the range of the methods' logarithms. rev-vdW-DF2 and optB88-vdW are close kin, so their agreement shows little. Gases are ideal, with their translation, rigid rotation, symmetry number and spin. Calculated vibrations are r²SCAN+rVV10's harmonic ones, of the whole molecule and of the surface's light atoms that it engages. A small imaginary one counts as real, and any under 50 cm⁻¹ is raised to that. Estimated vibrations come from a rule of ours, which turns a gas's rigid motions into soft vibrations and is fitted to calculated ones, so their prefactors are only typical ones. On 919 calculated states, most of them outside that fit, it misses the free energy's thermal part by 12% on average (about 13-fold in a rate at 280 °C), and by far more with bulky ligands, so it's shifted to match a like calculated state where there is one. Every site is taken to cover 0.2 nm², to match the calculated one, to ignore its neighbours and to trap each molecule that strikes it while it's empty. Desorption follows from that by detailed balance. “At once” marks a constant over kT/h, about 10¹³ s⁻¹, where this theory fails and no spread is given. A reaction's rate is how fast an unreacted site is converted for good, if that were its only reaction. A product can fall back until its by-product leaves, or until a further step uses it up, which is assumed to take a second. Only the time that a site spends unreacted is counted, so a rate can exceed that step's. The rate includes the wait for a molecule, so it can't exceed the collisions, and methods that all reach that limit may still differ on the barrier. Tunnelling, other conformers and a weakly bound molecule's free gliding are left out, so the spread isn't the whole error. These are single steps on an ideal face, and not rates of growth.", "celsius": [400, 500, 600], "pressures_Pa": {"precursor": 10}}, "surfaces": {"H-terminated SiGe": {"is": "Si₀.₅Ge₀.₅(100)-(2×1), with one H on each dimer atom", "note": "The alloy is one random arrangement, with each layer half Ge and every dimer Si–Ge, whereas Ge gathers at a real face.", "slab's_band_edges_from_the_vacuum_eV": {"r²SCAN+rVV10": {"highest_filled": -5.06, "lowest_empty": -3.38}, "HSE06-D3(BJ)": {"highest_filled": -5.27, "lowest_empty": -3.2}}}, "SiO₂": {"is": "amorphous SiO₂ with 4.1 OH per nm²", "note": "This is one patch of 1.5 nm² of one glass, whose sites differ from each other and from other patches'. It has strained small rings, and hollows about 5 Å deep.", "slab's_band_edges_from_the_vacuum_eV": {"r²SCAN+rVV10": {"highest_filled": -8.15, "lowest_empty": -1.93}, "HSE06-D3(BJ)": {"highest_filled": -9.09, "lowest_empty": -1.75}}}}, "precursor_on_the_clean_surfaces": {"H-terminated SiGe": {"cell": "1.22 nm², 80 atoms before the gas, 2×2 k-points and 510 eV", "whole_molecule": {"held_by": "no bond or hydrogen bond, going by distances", "shortest_distances_Å": {"its B to the face's H": 2.58}, "binding_energy_eV": {"r²SCAN+rVV10": -0.29, "rev-vdW-DF2": -0.27, "optB88-vdW": -0.38, "HSE06-D3(BJ)": -0.39, "ωB97M-V": -0.36, "spread": "0.12 eV (41%)"}, "vibrations": "calculated", "desorption": {"log10_rate_constant_per_second": {"r²SCAN+rVV10": ["at once", "at once", "at once"], "rev-vdW-DF2": ["at once", "at once", "at once"], "optB88-vdW": ["at once", "at once", "at once"], "HSE06-D3(BJ)": ["at once", "at once", "at once"], "ωB97M-V": ["at once", "at once", "at once"]}}}, "fastest_reaction_by_r²SCAN+rVV10_at_500_C": {"equation": "Ge–H* + BCl₃ → Ge–Cl* + BHCl₂", "sort": "a swap of its Cl for the hydrogen of the face's Ge–H", "lengths_at_its_top_Å": {"Ge–H, parting": 1.92, "Ge–Cl, forming": 2.75, "B–H, forming": 1.25}, "barrier_eV": {"r²SCAN+rVV10": 0.5, "rev-vdW-DF2": 0.38, "optB88-vdW": 0.37, "HSE06-D3(BJ)": 0.44, "ωB97M-V": 0.6, "spread": "0.23 eV (46%)"}, "top_eV": {"r²SCAN+rVV10": 0.21, "rev-vdW-DF2": 0.11, "optB88-vdW": -0.01, "HSE06-D3(BJ)": 0.05, "ωB97M-V": 0.24, "spread": "0.25 eV (119%)"}, "reaction_energy_with_the_by_product_in_the_gas_eV": {"r²SCAN+rVV10": -0.06, "rev-vdW-DF2": -0.1, "optB88-vdW": -0.17, "HSE06-D3(BJ)": -0.12, "ωB97M-V": -0.08, "spread": "0.11 eV"}, "desorption_barrier_of_the_by_product_eV": {"r²SCAN+rVV10": 0.27, "rev-vdW-DF2": 0.25, "optB88-vdW": 0.32, "HSE06-D3(BJ)": 0.36, "ωB97M-V": 0.35, "spread": "0.11 eV (41%)"}, "vibrations": "calculated", "log10_prefactor_per_second_at_500_C": 11.6}, "log10_rate_of_the_fastest_reaction_per_site_per_second": {"r²SCAN+rVV10": [-1.9, -1.6, -1.3], "rev-vdW-DF2": [-1.1, -0.9, -0.7], "optB88-vdW": [-0.3, -0.1, 0.0], "HSE06-D3(BJ)": [-0.7, -0.5, -0.4], "ωB97M-V": [-2.2, -1.8, -1.5], "spread": [1.9, 1.7, 1.5]}, "other_reactions": [{"equation": "Si–H* + BCl₃ → Si–Cl* + BHCl₂", "r²SCAN+rVV10": {"top_eV": 0.3, "reaction_energy_with_the_by_product_in_the_gas_eV": -0.23}}]}, "SiO₂": {"cell": "1.45 nm², 101 atoms before the gas, 1×1 k-points and 540 eV", "whole_molecule": {"held_by": "1 bond between its B and the face's O and 3 hydrogen bonds between its Cl and the face's H", "shortest_distances_Å": {"its B to the face's O": 1.53, "its Cl to the face's H": 2.31}, "its_most_stretched_bond": "B–Cl, by 9%", "bader_charge_of_the_bound_molecule_e": 0.01, "binding_energy_eV": {"r²SCAN+rVV10": -0.84, "rev-vdW-DF2": -0.71, "optB88-vdW": -0.78, "HSE06-D3(BJ)": -0.87, "ωB97M-V": -0.8, "spread": "0.16 eV (19%)"}, "vibrations": "calculated", "desorption": {"log10_prefactor_per_second_at_500_C": 16.9, "log10_rate_constant_per_second": {"r²SCAN+rVV10": [11.4, 12.1, 12.7], "rev-vdW-DF2": [12.3, 12.9, "at once"], "optB88-vdW": [11.9, 12.5, 13.0], "HSE06-D3(BJ)": [11.2, 11.9, 12.5], "ωB97M-V": [11.7, 12.4, 12.9], "spread": [1.1, 1.0, null]}}}, "fastest_reaction_by_r²SCAN+rVV10_at_500_C": {"equation": "O–H* + BCl₃ → O–BCl₂* + HCl", "sort": "exchange of its Cl with the face's O–H", "lengths_at_its_top_Å": {"O–H, parting": 1.05, "H–Cl, forming": 1.82, "B–O, forming": 1.42}, "barrier_eV": {"r²SCAN+rVV10": 0.3, "rev-vdW-DF2": 0.3, "optB88-vdW": 0.29, "HSE06-D3(BJ)": 0.38, "ωB97M-V": 0.37, "spread": "0.09 eV (30%)"}, "top_eV": {"r²SCAN+rVV10": -0.54, "rev-vdW-DF2": -0.41, "optB88-vdW": -0.49, "HSE06-D3(BJ)": -0.49, "ωB97M-V": -0.43, "spread": "0.13 eV (24%)"}, "reaction_energy_with_the_by_product_in_the_gas_eV": {"r²SCAN+rVV10": -0.47, "rev-vdW-DF2": -0.42, "optB88-vdW": -0.5, "HSE06-D3(BJ)": -0.47, "ωB97M-V": -0.54, "spread": "0.12 eV (26%)"}, "the_same_with_the_product_settled_to_a_lower_form_which_the_rates_do_not_use_eV": {"r²SCAN+rVV10": -0.63, "rev-vdW-DF2": -0.52, "optB88-vdW": -0.6, "HSE06-D3(BJ)": -0.65, "ωB97M-V": -0.71, "spread": "0.19 eV (30%)"}, "desorption_barrier_of_the_by_product_eV": {"r²SCAN+rVV10": 0.4, "rev-vdW-DF2": 0.33, "optB88-vdW": 0.38, "HSE06-D3(BJ)": 0.36, "ωB97M-V": 0.32, "spread": "0.08 eV (20%)"}, "vibrations": "calculated", "log10_prefactor_per_second_at_500_C": 13.0}, "log10_rate_of_the_fastest_reaction_per_site_per_second": {"r²SCAN+rVV10": [3.8, 3.4, 3.0], "rev-vdW-DF2": [2.9, 2.6, 2.3], "optB88-vdW": [3.5, 3.1, 2.8], "HSE06-D3(BJ)": [3.5, 3.1, 2.8], "ωB97M-V": [3.1, 2.7, 2.4], "spread": [0.9, 0.8, 0.7]}}}, "comparison": {"about": "These are calculated steps on ideal slabs, and no forecast of whether or where a film grows, even where the methods agree. A rule that we built on such steps called 22 of 50 published cases of selective deposition rightly (44%), where always saying “no selectivity” gets 25. What follows comes from the same states as the rates above. The precursor's uptake is how often an empty site gains it for at least a second. Where the bound molecule stays that long, every collision is assumed to count, less any that a calculated saddle before that state turns back. Otherwise it's the collisions times the chance of its likeliest reaction that leaves its central atom there. It has a range where a product can fall back or carry that atom off, or where the whole molecule, if it ignored its neighbours, would fill most sites but leaves within a second, as the further step that uses that state up takes a second or no time. Where r²SCAN+rVV10 has a by-product leave within that second, its calculated exit is the further step, and gives no range.", "at_500_C": "By r²SCAN+rVV10, on H-terminated SiGe the precursor soon desorbs, and has no reaction, as far as our few DFT runs show, that leaves its central atom there. On H-terminated SiGe every H is taken to stay, but some may leave as H₂ at this temperature, and the uptake at the freed atoms, which is left out, could be far faster and so overturn any lead of the other face's. On H-terminated SiGe the precursor also reacts and leaves again (Ge–H* + BCl₃ → Ge–Cl* + BHCl₂), at about 10^-2 s⁻¹, which doesn't deposit its central atom but changes the face. On H-terminated SiGe the precursor also reacts and leaves again (Si–H* + BCl₃ → Si–Cl* + BHCl₂), at about 10^-2 s⁻¹, which doesn't deposit its central atom but changes the face. On SiO₂ the precursor is taken up by reacting (O–H* + BCl₃ → O–BCl₂* + HCl), at about 10^3 s⁻¹."}}